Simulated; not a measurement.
{"formula": "CaMg2Au2", "space_group": "I4/mmm", "property": "relaxed structure and formation energy", "method": {"name": "r²SCAN", "program": "our DFT code", "known_error": "On alloys and other crystals with few anions or none in our tests, it missed measured formation enthalpies by 0.05 eV per atom and volumes by 1.5% on average. Its competing phases and elements may have used any of our builds. Put on one zero, their energies agreed within 0.13 meV per atom in nine of ten, but about one magnetic run in fifty ended in another state."}, "notes": ["A learned potential took the relaxation's first steps, and DFT finished it. No distortion of lower symmetry was looked for, except any that an order of spins or orbitals brings, so the crystal may be unstable against one.", "The values with spin–orbit coupling rest on a further run, with no atom moved. All the others leave it out. In our tests on six compounds, our DFT code and VASP differed by 0.01 eV per atom on average in the coupling's effect on the formation energy.", "The hull is built from a list of measured and predicted phases of these elements, in the same method. Most of those were relaxed by a learned potential and then loosely by DFT, which in a few left the potential's cell as it was.", "In our tests the cohesive energies of 22 transition metals missed by 0.4 eV per atom on average, and a compound carries its elements' errors in proportion.", "The states at the Fermi level are averaged over about 0.1 eV.", "The formation energy is relative to fcc Ca, hcp Mg and fcc Au.", "Our list of phases has no other structure of this formula, so none was compared."], "structure": {"cell": {"a": 4.245, "c": 12.343}, "sites": [["Ca", "2a", 0, 0, 0], ["Mg", "4d", 0, 0.5, 0.25], ["Au", "4e", 0, 0, 0.3891]], "relaxed_in": "r²SCAN", "before_relaxation": {"source": "a calculated one from the Open Quantum Materials Database", "space_group": "I4/mmm", "cell": {"a": 4.244, "c": 12.414}, "sites": [["Ca", "2a", 0, 0, 0], ["Mg", "4d", 0, 0.5, 0.25], ["Au", "4e", 0, 0, 0.3886]]}}, "values": {"formation_energy_eV_per_atom": -0.648, "energy_above_hull_meV_per_atom": 13, "cohesive_energy_eV_per_atom": 3.12, "band_gap_eV": 0.0, "states_at_fermi_level_per_eV_per_atom": 0.41, "unenhanced_sommerfeld_coefficient_mJ_per_K2_per_mol_of_atoms": 0.97, "density_g_per_cm3": 7.21, "volume_Å3_per_atom": 22.24, "magnetic_order": "none", "formation_energy_with_spin_orbit_eV_per_atom": -0.665, "band_gap_with_spin_orbit_eV": 0.0, "states_at_fermi_level_with_spin_orbit_per_eV_per_atom": 0.41, "dimensions_of_bonding": 3, "is_polar": false, "nearest_neighbours_Å": {"Mg–Au": 2.73, "Ca–Au": 3.3}, "neighbours": {"Ca": "8 Au at 3.30 Å and 8 Mg at 3.75 Å", "Mg": "4 Au at 2.73 Å, 4 Mg at 3.00 Å and 4 Ca at 3.75 Å", "Au": "4 Mg at 2.73 Å, 1 Au at 2.74 Å and 4 Ca at 3.30 Å"}, "lowest_mixture_of_other_formulas": [{"formula": "Ca2Mg3Au4", "space_group": "P2_1/c", "share_of_atoms": 0.514, "formation_energy_eV_per_atom": -0.703, "structure_is_from": "Alexandria"}, {"formula": "CaMgAu", "space_group": "Pnma", "share_of_atoms": 0.257, "formation_energy_eV_per_atom": -0.685, "structure_is_from": "OQMD"}, {"formula": "Mg5Au3", "space_group": "I4/mcm", "share_of_atoms": 0.229, "formation_energy_eV_per_atom": -0.542, "structure_is_from": "Alexandria"}], "energy_above_that_mixture_meV_per_atom": 13}, "notes_on_the_results": {"notes": ["The relaxed crystal is itself among the listed phases, one from OQMD.", "No lower state came from starting with parallel spins."]}, "run_times": {"relaxation_and_ground_state": ["The learned potential PET-MAD, first guess at the structure, which DFT may not use (5 atoms): 13 s on 4 vCPUs (Intel Xeon).", "Our DFT code, r²SCAN single point, 5 runs (5 atoms): from 6 s (288 k-points, light settings) to 9 s (800 k-points) on 4 vCPUs (AMD EPYC), summing to 38 s.", "Our DFT code, r²SCAN relaxation (5 atoms, 400 k-points, 6 steps): 11 s on 4 vCPUs (AMD EPYC).", "Our DFT code, r²SCAN single point with band energies (5 atoms, 400 k-points, bands at 184 k-points): 14 s on 4 vCPUs (AMD EPYC).", "Our DFT code, r²SCAN single point with density of states (5 atoms, 147 k-points, 1,176-point k-mesh for the density of states): 11 s on 4 vCPUs (AMD EPYC).", "Our DFT code, r²SCAN+SOC single point with density of states (5 atoms, 147 k-points, 1,176-point k-mesh for the density of states): 9 s on 16 vCPUs (AMD EPYC).", "Together these used 8.2 vCPU-minutes."]}}